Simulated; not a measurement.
{"formula": "NiCu4Zn3", "space_group": "Immm", "property": "Bader charges", "method": {"name": "r²SCAN, with Bader's analysis of the density", "program": "our DFT code", "known_error": "In our tests on over 100 crystals, our DFT code's and VASP's mean charges of an element differed by 0.01 e in the median, and by about 0.3 e at most, in perchlorates, where our DFT code's match a calculation with all the electrons."}, "notes": ["A Bader charge is not an oxidation state: in a salt it's usually smaller, and in an alloy it also counts how the atoms share the space.", "Our own script averages the atoms' charges, and gives any maximum of the density on a bond between two like atoms of a non-metal or metalloid to those atoms.", "Electrons between the atoms, as in an electride, count as an atom's unless the density has a maximum there."], "structure": {"cell": {"a": 3.478, "b": 3.69, "c": 14.899}, "sites": [["Ni", "2a", 0, 0, 0], ["Cu", "4i", 0, 0, 0.2478], ["Cu", "4j", 0.5, 0, 0.3752], ["Zn", "2c", 0.5, 0.5, 0], ["Zn", "4j", 0.5, 0, 0.1265]], "relaxed_in": "r²SCAN", "starting_structure": "a calculated one from the Alexandria database"}, "values": {"mean_charges_e": {"Ni": -0.24, "Cu": -0.09, "Zn": 0.21}, "mean_basin_volumes_Å3": {"Ni": 12.5, "Cu": 12.0, "Zn": 11.7}}, "ground_state": {"method": "r²SCAN", "program": "our DFT code", "energy_above_hull_meV_per_atom": 4, "magnetic_order": "none"}, "run_times": {"this_property": ["Our DFT code, r²SCAN single point with Bader charges (8 atoms, 1,125 k-points): 56 s on 4 vCPUs (AMD EPYC)."]}}